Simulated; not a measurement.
{"formula": "Sr2Rh3IrGa4", "space_group": "P-4m2", "property": "electric field gradients and quadrupole couplings", "method": {"name": "r²SCAN", "program": "dft", "known_error": "These runs use's own PAW data, which differ from the ground state's."}, "notes": ["The gradients are for atoms at rest. Vzz is the tensor's principal value of largest size. A coupling is the size of eQVzz/h, for the isotope's tabulated quadrupole moment Q (Stone, IAEA, INDC(NDS)-0833, 2021). A site's number counts its element's sites in the structure's order.", "Spin–orbit coupling is left out, which can move the gradients at and beside Ir. In our tests it moved some heavy elements' by next to nothing, and Bi's in Bi₂Se₃ by over half."], "caution": "Some of these results are doubtful; see the notes after them.", "values": {"sites": {"Sr": {"Vzz_1e21_V_per_m2": 1.06, "asymmetry": 0.87, "isotope": "87Sr", "quadrupole_coupling_size_MHz": 7.83, "highest_NQR_line_MHz": 1.22}, "Rh1": {"Vzz_1e21_V_per_m2": 7.82, "asymmetry": 0.0}, "Rh2": {"Vzz_1e21_V_per_m2": -3.48, "asymmetry": 0.14}, "Ir": {"Vzz_1e21_V_per_m2": 25.4, "asymmetry": 0.0, "Vzz_axis": "along c", "isotope": "191Ir", "quadrupole_coupling_size_MHz": 502, "highest_NQR_line_MHz": 251}, "Ga1": {"Vzz_1e21_V_per_m2": 0.41, "asymmetry": 0.0, "isotope": "69Ga", "quadrupole_coupling_size_MHz": 1.71, "highest_NQR_line_MHz": 0.856}, "Ga2": {"Vzz_1e21_V_per_m2": 0.0}, "Ga3": {"Vzz_1e21_V_per_m2": 2.31, "asymmetry": 0.4, "isotope": "69Ga", "quadrupole_coupling_size_MHz": 9.54, "highest_NQR_line_MHz": 4.89}}}, "structure": {"cell": {"a": 4.36, "c": 10.003}, "sites": [["Sr", "2g", 0, 0.5, 0.2391], ["Rh", "1a", 0, 0, 0], ["Rh", "2g", 0, 0.5, 0.621], ["Ir", "1b", 0.5, 0.5, 0], ["Ga", "1c", 0.5, 0.5, 0.5], ["Ga", "1d", 0, 0, 0.5], ["Ga", "2g", 0, 0.5, 0.8779]], "relaxed_in": "r²SCAN", "starting_structure": "a calculated one from the Alexandria database"}, "ground_state": {"method": "r²SCAN", "program": "dft", "energy_above_hull_meV_per_atom": 45, "magnetic_order": "none"}, "notes_on_the_results": {"notes": ["By Löwdin's projections in the DFT code, Ir's d orbitals hold 8.16 electrons, and dxy + dx²−y² − (dxz + dyz)/2 − dz² is −0.18, with z along the axis of Vzz. These counts move charge from anions to cations, so they compare only between sites with like neighbours, and to about 0.03 electron. A positive imbalance makes Vzz more positive, but uneven p orbitals, which aren't counted, often outweigh it.", "At Ga2, Vzz is under 0.005 in size, and is counted as zero.", "The gradient at Ir is less sure than the known error says.", "At Sr, Rh1, Rh2, Ga1 and Ga3, a coarser mesh of k-points may change the gradient by up to a quarter, or by 0.04 × 10²¹ V/m² where it is small.", "Where the asymmetry is near 1, Vzz's sign and axis say little."]}, "run_times": {"this_property": ["r²SCAN single point with electric field gradients (10 atoms, 2,028 k-points): 2.9 min on 4 vCPUs (Intel Xeon).", "r²SCAN single point with electric field gradients on a coarser k-mesh as a check (10 atoms, 968 k-points): 34 s on 4 vCPUs (Intel Xeon).", "r²SCAN single point (10 atoms, 486 k-points): 49 s on 4 vCPUs (AMD EPYC).", "Together these used 17 vCPU-minutes."]}}